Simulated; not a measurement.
{"property": "hyperfine couplings of a paramagnetic defect, as ESR and ENDOR would see them", "host": "θ-Al₂O₃", "formula": "Al2O3", "defect": "Ga on a site of Al next to Mg on a site of Al", "symbol": "Ga_Al–Mg_Al", "charge": 0, "spin_S": "1/2", "lies_on": "site 1 of Al's 2 kinds (4 O at a mean 1.77 Å in the crystal) and site 2 of Al's 2 kinds (6 O at a mean 1.93 Å in the crystal)", "method": "Every coupling is calculated by DFT, and not measured, in the plane-wave PAW program VASP 6.6.1 (a patched build), with the tensors as in Szász, Hornos, Marsman and Gali (Phys. Rev. B 88, 075202). Each is under its method's name: the screened hybrid HSE06; DD-PBE0, an unscreened hybrid with a share of 1/ε∞ = 0.332 of exact exchange (with ε∞ from r²SCAN in our DFT code); the meta-GGA r²SCAN; or the GGA PBEsol. With less exact exchange a trapped carrier tends to spread further. The cell has 190 sites, on r²SCAN's lattice from our DFT code, with the Γ point alone, a cutoff of 405 eV and the PAW files Al_GW, Ga_d_GW, Mg_pv and O. The starting structure and the spin came from an earlier search over sites, shapes and spins, in r²SCAN and HSE06 in our DFT code. HSE06 relaxed it at that spin, aiming at forces under 0.05 eV/Å. Each method was then made self-consistent at that one structure and spin, from HSE06's orbitals. The contact term includes VASP's perturbative term for the core's polarisation at O, which VASP finds with a GGA's potential in every method. It leaves out the frozen core's polarisation at Al, Ga and Mg. The calculation is scalar-relativistic, with no spin–orbit coupling, and so has no g shift and no orbital term. It has no vibrations either. Nuclear spins, moments and abundances are from EasySpin's table, after Stone (IAEA INDC(NDS)-0658 and 0650).", "lab_check": "For nuclei other than transition-metal guests' own, the method passed its check against 73 measured couplings of 45 centres: HSE06's median error in a coupling's size was 7%, with 65 within 30%. DD-PBE0's was 7%, r²SCAN's 10% and PBEsol's 19%. HSE06's median error in 16 measured quadrupole couplings' sizes was 8%, and 58 of 71 centres had the point group of their source's model. Signs weren't checked, and many of the measured values were read from abstracts or from others' tables. Another 8 measured centres have no finished calculation.", "known_error": "In tests in HSE06 on a few centres, the largest coupling of the atom with the most spin changed by up to 7% in a cell twice as large (5 centres, in SiC, AlN, Si₃N₄ and HfO₂), by up to 3% with a higher cutoff and finer grids (9 centres), and by under 1% when relaxed further (10). In the first two of those tests, weaker couplings changed by up to 11% and 6%. All of those were at the Γ point. For five more centres in smaller cells of InGaZnO₄, In₂O₃ and ZnO, three of them at a mean-value point, the higher cutoff and finer grids changed none by over 4%. In narrower gaps the spin reaches further, and the errors are larger: for Se⁺ in Si, in PBEsol, 512 sites on a mesh changed the nearest Si's coupling by about 20%, and a weaker one by over a factor of two. Each PAW file was tested on a few small radicals or free ions, against all-electron X2C in PySCF in the same functional, with the coupling's operator by our own code. Each isotope below has VASP's error in a for the worst test with s-like spin, and for the worst with pure p or d spin, whose a comes from polarisation alone, where there was such a test. Those errors are percentages of the all-electron HSE06 value, and a positive one lies on the side away from zero. With p or d spin, much of r²SCAN's and PBEsol's difference from HSE06 in a is this error in the core's treatment, so b and the atoms' spins compare the functionals more fairly. The field gradients weren't tested in that way. Quadrupole couplings of B, Zn, Ga, Ge and In may be somewhat off. Searching 61 defects again, with three times the random moves, found a lower state at 7 of their 183 stable charges (4%).", "definitions": "Couplings are for H = S·A·I, with the state's whole spin S, and include the sign of the isotope's magnetic moment. The isotropic part a is the contact term. The axial part b is half of the dipolar principal value of largest size, so an axial tensor has a + 2b along its axis and a − b across it. At g = 2, 28.0 MHz splits a line by 1 mT. Vzz is the electric field gradient's principal value of largest size, and η is |Vxx − Vyy|/|Vzz|. In the methods other than HSE06, b and Vzz are from the principal values whose axes lie nearest to HSE06's. An atom's spin is the net spin, in electrons, of all the space that is nearer to it than to any other atom, so a vacancy's is shared among its neighbours. The parts by angular momentum are those within its PAW sphere, which misses much of a diffuse orbital and can take in some of a neighbour's. Places are in Å from the defect's middle. They and the axes are in the Cartesian frame of the primitive cell below. A small v is a vacancy.", "notes": ["DD-PBE0 gathers the spin more tightly, and has a force of 0.3 eV/Å at this structure. In a host that screens so weakly HSE06 can still spread a hole too far.", "The quadrupole coupling of Al may be somewhat too small, through its PAW file."], "structure_in_HSE06": {"in_words": "One Ga lies on a 4-fold site of Al, with 4 O at 1.82 to 1.84 Å. One Mg lies on a 6-fold site of Al, with 6 O at 1.96 to 2.13 Å. Those two atoms are 3.31 Å apart.", "atoms_as_element_x_y_z_spin": ["Ga 0.71 0.76 -1.28 0.00", "Mg -0.71 -0.76 1.28 0.00", "O 0.30 0.76 -3.05 0.00", "O 1.67 -0.76 -0.97 0.00", "O 1.70 2.28 -0.98 0.00", "O -0.62 0.87 -0.02 0.01", "O 1.20 -0.68 1.71 0.03", "O -1.09 -2.28 2.51 0.00", "O -2.64 -0.68 0.65 0.01", "O -0.59 -2.27 -0.10 0.00", "O -1.03 0.90 2.57 0.80"]}, "spin_on_all_atoms_by_element": {"HSE06": {"Al": -0.01, "Ga": 0.0, "Mg": 0.0, "O": 1.02}, "DD-PBE0": {"Al": -0.01, "Ga": 0.0, "Mg": 0.0, "O": 1.02}, "r²SCAN": {"Al": -0.02, "Ga": 0.0, "Mg": 0.0, "O": 1.02}, "PBEsol": {"Al": -0.01, "Ga": 0.0, "Mg": 0.0, "O": 1.01}}, "isotopes": {"⁶⁹Ga": {"I": "3/2", "γ/2π_MHz/T": 10.248, "Q_barn": 0.171, "natural_abundance_percent": 60.108, "tests_on_radicals": {"with s-like spin": {"all_electron_a_in_HSE06_MHz": 1783, "VASP's_error_percent": {"HSE06": -1, "r²SCAN": -3, "PBEsol": 0}}, "with pure p spin": {"all_electron_a_in_HSE06_MHz": -310, "VASP's_error_percent": {"HSE06": 22, "r²SCAN": 31, "PBEsol": 5}}, "VASP's_error_in_b_in_HSE06_percent": -2}}, "²⁵Mg": {"I": "5/2", "γ/2π_MHz/T": -2.608, "Q_barn": 0.199, "natural_abundance_percent": 10.0, "tests_on_radicals": {"with s-like spin": {"all_electron_a_in_HSE06_MHz": -177, "VASP's_error_percent": {"HSE06": 0, "r²SCAN": -6, "PBEsol": 0}}, "VASP's_error_in_b_in_HSE06_percent": 1}}, "¹⁷O": {"I": "5/2", "γ/2π_MHz/T": -5.774, "Q_barn": -0.0256, "natural_abundance_percent": 0.038, "tests_on_radicals": {"with s-like spin": {"all_electron_a_in_HSE06_MHz": -275, "VASP's_error_percent": {"HSE06": 3, "r²SCAN": 15, "PBEsol": 6}}, "with pure p spin": {"all_electron_a_in_HSE06_MHz": -58.8, "VASP's_error_percent": {"HSE06": 5, "r²SCAN": 69, "PBEsol": 19}}, "VASP's_error_in_b_in_HSE06_percent": 2}}, "²⁷Al": {"I": "5/2", "γ/2π_MHz/T": 11.103, "Q_barn": 0.1466, "natural_abundance_percent": 100.0, "tests_on_radicals": {"with s-like spin": {"all_electron_a_in_HSE06_MHz": 640, "VASP's_error_percent": {"HSE06": -1, "r²SCAN": -5, "PBEsol": 0}}, "with pure p spin": {"all_electron_a_in_HSE06_MHz": -118, "VASP's_error_percent": {"HSE06": 4, "r²SCAN": 11, "PBEsol": -4}}, "VASP's_error_in_b_in_HSE06_percent": 0}}}, "about_the_shells": "No symmetry was imposed on the runs. The approximate point group has those of the crystal's operations that keep the nearby atoms within 0.07 Å (0.2 Å in a flexible network, if its bonds match), and the main spins and their couplings within 15%, in HSE06 or on a mesh if one was run. Spins and tensors are averaged over it, since the supercell and its k-point often have less symmetry than the defect. Where they split like nuclei by more than that, the group found is too low. A shell is the nuclei of one element that lie about as far from the defect's middle and whose principal values match within about 5% of the largest, by symmetry or by chance. Its values are their mean, and its place, neighbours and axis are those of one of them. Only the defect's own atoms, those with the most spin and the most strongly coupled are given, and none that lies nearly as close to the defect's image in the next cell. The values are for one frozen structure, whose spin can be gathered on fewer atoms than ESR finds. A real centre that hops or tunnels between like distortions shows their average, and one on another of the host's sites may differ.", "approximate_point_group": "C1", "shells": [{"nucleus": "⁶⁹Ga", "count": 1, "role": "the defect's own", "place_Å": "0.71 0.76 -1.28", "from_the_nearest_atom_with_the_most_spin_Å": 4.23, "neighbours": "4 O at 1.82 to 1.84 Å", "spin_on_each_atom": {"HSE06": 0.0, "DD-PBE0": 0.0, "r²SCAN": -0.001, "PBEsol": 0.0}, "isotropic_a_MHz": {"HSE06": -3.21, "DD-PBE0": -2.12, "r²SCAN": -8.28, "PBEsol": -7.85}, "axial_b_MHz": {"HSE06": 0.23, "DD-PBE0": 0.22, "r²SCAN": 0.23, "PBEsol": 0.24}, "principal_values_in_HSE06_MHz": [-3.55, -3.33, -2.76], "axis_of_b_in_HSE06": "-0.40 0.08 0.92", "quadrupole_coupling_eQVzz/h_MHz": {"HSE06": 17.0, "DD-PBE0": 17.2, "r²SCAN": 16.5, "PBEsol": 16.3}, "η_in_HSE06": 0.85}, {"nucleus": "²⁵Mg", "count": 1, "role": "the defect's own", "place_Å": "-0.71 -0.76 1.28", "from_the_nearest_atom_with_the_most_spin_Å": 2.13, "neighbours": "6 O at 1.96 to 2.13 Å", "spin_on_each_atom": {"HSE06": -0.004, "DD-PBE0": -0.003, "r²SCAN": -0.004, "PBEsol": -0.003}, "spin_in_its_sphere_in_HSE06": {"s": -0.001, "p": -0.001}, "isotropic_a_MHz": {"HSE06": 1.78, "DD-PBE0": 1.73, "r²SCAN": 1.66, "PBEsol": 1.46}, "axial_b_MHz": {"HSE06": -0.26, "DD-PBE0": -0.29, "r²SCAN": -0.14, "PBEsol": -0.11}, "principal_values_in_HSE06_MHz": [2.05, 2.04, 1.26], "axis_of_b_in_HSE06": "-0.16 0.79 0.59", "quadrupole_coupling_eQVzz/h_MHz": {"HSE06": 8.57, "DD-PBE0": 8.93, "r²SCAN": 7.23, "PBEsol": 6.03}, "η_in_HSE06": 0.37}, {"nucleus": "¹⁷O", "count": 1, "role": "the one with the most spin in HSE06", "place_Å": "-1.03 0.90 2.57", "neighbours": "2 Al at 1.82 to 1.97 Å and 1 Mg at 2.13 Å", "spin_on_each_atom": {"HSE06": 0.799, "DD-PBE0": 0.863, "r²SCAN": 0.583, "PBEsol": 0.438}, "spin_in_its_sphere_in_HSE06": {"s": 0.012, "p": 0.642}, "isotropic_a_MHz": {"HSE06": -49.8, "DD-PBE0": -58.0, "r²SCAN": -70.9, "PBEsol": -18.3}, "core's_part_of_a_in_HSE06_MHz": 101, "axial_b_MHz": {"HSE06": -121, "DD-PBE0": -129, "r²SCAN": -89.0, "PBEsol": -64.9}, "principal_values_in_HSE06_MHz": [-291, 71.3, 70.6], "axis_of_b_in_HSE06": "1.00 -0.04 -0.07", "quadrupole_coupling_eQVzz/h_MHz": {"HSE06": -13.8, "DD-PBE0": -15.0, "r²SCAN": -9.3, "PBEsol": -6.1}, "η_in_HSE06": 0.31}, {"nucleus": "¹⁷O", "count": 1, "place_Å": "1.10 2.20 1.67", "from_the_nearest_atom_with_the_most_spin_Å": 2.65, "neighbours": "3 Al at 1.77 to 1.87 Å", "spin_on_each_atom": {"HSE06": 0.049, "DD-PBE0": 0.039, "r²SCAN": 0.061, "PBEsol": 0.063}, "spin_in_its_sphere_in_HSE06": {"s": 0.002, "p": 0.045}, "isotropic_a_MHz": {"HSE06": -9.02, "DD-PBE0": -9.62, "r²SCAN": -10.7, "PBEsol": -5.81}, "core's_part_of_a_in_HSE06_MHz": 7.22, "axial_b_MHz": {"HSE06": -9.03, "DD-PBE0": -7.37, "r²SCAN": -10.6, "PBEsol": -10.2}, "principal_values_in_HSE06_MHz": [-27.1, 0.09, -0.06], "axis_of_b_in_HSE06": "-0.65 -0.38 0.66", "quadrupole_coupling_eQVzz/h_MHz": {"HSE06": 3.83, "DD-PBE0": 4.01, "r²SCAN": 3.29, "PBEsol": 3.06}, "η_in_HSE06": 0.4}, {"nucleus": "²⁷Al", "count": 1, "place_Å": "-0.59 0.78 4.34", "from_the_nearest_atom_with_the_most_spin_Å": 1.82, "neighbours": "4 O at 1.73 to 1.82 Å", "spin_on_each_atom": {"HSE06": -0.004, "DD-PBE0": -0.003, "r²SCAN": -0.004, "PBEsol": -0.002}, "spin_in_its_sphere_in_HSE06": {"s": -0.003, "p": -0.005, "d": 0.001}, "isotropic_a_MHz": {"HSE06": -22.3, "DD-PBE0": -23.3, "r²SCAN": -18.8, "PBEsol": -13.9}, "axial_b_MHz": {"HSE06": 1.25, "DD-PBE0": 1.38, "r²SCAN": 0.72, "PBEsol": 0.58}, "principal_values_in_HSE06_MHz": [-23.6, -23.5, -19.8], "axis_of_b_in_HSE06": "0.05 -0.06 1.00", "quadrupole_coupling_eQVzz/h_MHz": {"HSE06": 10.1, "DD-PBE0": 10.6, "r²SCAN": 8.51, "PBEsol": 7.93}, "η_in_HSE06": 0.38}, {"nucleus": "¹⁷O", "count": 1, "place_Å": "-3.42 2.20 3.65", "from_the_nearest_atom_with_the_most_spin_Å": 2.92, "neighbours": "3 Al at 1.76 to 1.90 Å", "spin_on_each_atom": {"HSE06": 0.038, "DD-PBE0": 0.027, "r²SCAN": 0.054, "PBEsol": 0.056}, "spin_in_its_sphere_in_HSE06": {"s": 0.001, "p": 0.035}, "isotropic_a_MHz": {"HSE06": -6.77, "DD-PBE0": -6.4, "r²SCAN": -9.35, "PBEsol": -5.11}, "core's_part_of_a_in_HSE06_MHz": 5.69, "axial_b_MHz": {"HSE06": -7.09, "DD-PBE0": -5.35, "r²SCAN": -9.25, "PBEsol": -8.92}, "principal_values_in_HSE06_MHz": [-20.9, 0.36, 0.28], "axis_of_b_in_HSE06": "0.92 -0.28 -0.26", "quadrupole_coupling_eQVzz/h_MHz": {"HSE06": 2.41, "DD-PBE0": 2.59, "r²SCAN": 1.98, "PBEsol": 1.9}, "η_in_HSE06": 0.26}, {"nucleus": "¹⁷O", "count": 1, "place_Å": "1.20 -0.68 1.71", "from_the_nearest_atom_with_the_most_spin_Å": 2.87, "neighbours": "2 Al at 1.72 to 1.73 Å and 1 Mg at 1.96 Å", "spin_on_each_atom": {"HSE06": 0.032, "DD-PBE0": 0.022, "r²SCAN": 0.059, "PBEsol": 0.066}, "spin_in_its_sphere_in_HSE06": {"s": 0.001, "p": 0.029}, "isotropic_a_MHz": {"HSE06": -5.0, "DD-PBE0": -4.91, "r²SCAN": -8.45, "PBEsol": -4.25}, "core's_part_of_a_in_HSE06_MHz": 4.6, "axial_b_MHz": {"HSE06": -5.82, "DD-PBE0": -4.28, "r²SCAN": -9.89, "PBEsol": -10.3}, "principal_values_in_HSE06_MHz": [-16.6, 0.87, 0.77], "axis_of_b_in_HSE06": "0.68 -0.35 -0.64", "quadrupole_coupling_eQVzz/h_MHz": {"HSE06": 3.0, "DD-PBE0": 3.14, "r²SCAN": 2.32, "PBEsol": 2.05}, "η_in_HSE06": 0.3}, {"nucleus": "²⁷Al", "count": 1, "place_Å": "-0.72 2.31 1.23", "from_the_nearest_atom_with_the_most_spin_Å": 1.97, "neighbours": "6 O at 1.87 to 1.97 Å", "spin_on_each_atom": {"HSE06": -0.006, "DD-PBE0": -0.006, "r²SCAN": -0.006, "PBEsol": -0.004}, "spin_in_its_sphere_in_HSE06": {"s": -0.002, "p": -0.003, "d": -0.002}, "isotropic_a_MHz": {"HSE06": -15.1, "DD-PBE0": -15.2, "r²SCAN": -13.1, "PBEsol": -10.3}, "axial_b_MHz": {"HSE06": 1.04, "DD-PBE0": 1.16, "r²SCAN": 0.62, "PBEsol": 0.48}, "principal_values_in_HSE06_MHz": [-16.2, -16.1, -13.0], "axis_of_b_in_HSE06": "0.22 0.72 -0.66", "quadrupole_coupling_eQVzz/h_MHz": {"HSE06": 5.25, "DD-PBE0": 5.61, "r²SCAN": 4.02, "PBEsol": 3.47}, "η_in_HSE06": 0.57}], "agreement_between_methods": {"about": "Each is against HSE06. The overlap is 1 − Σ|s − s′|/Σ(|s| + |s′|) over all atoms, and is 1 where their spins are the same. The counts and the mean are over the shells above that have a principal value of 5 MHz or more in HSE06, and the mean is of the changes' sizes, in the principal value whose axis lies nearest to that of HSE06's largest.", "DD-PBE0": {"overlap_of_the_atoms'_spins": 0.94, "shells_with_the_same_sign_of_a": "6 of 6", "same_strongest_shell": true, "mean_change_in_the_largest_principal_value_percent": 10}, "r²SCAN": {"overlap_of_the_atoms'_spins": 0.79, "shells_with_the_same_sign_of_a": "6 of 6", "same_strongest_shell": true, "mean_change_in_the_largest_principal_value_percent": 28}, "PBEsol": {"overlap_of_the_atoms'_spins": 0.65, "shells_with_the_same_sign_of_a": "6 of 6", "same_strongest_shell": true, "mean_change_in_the_largest_principal_value_percent": 31}}, "host_crystal": {"space_group": "C2/m", "primitive_cell_Å": ["0.0000 2.9100 0.0000", "-1.3533 0.0000 5.4554", "5.9045 -1.4550 -0.0128"], "supercell_matrix": [[4, -1, 0], [1, -1, -2], [3, 2, 1]], "nearest_image_Å": 12.9}, "run_times": ["a rough start in PBEsol or PBEsol+U, an HSE06 relaxation, and the couplings in HSE06 and then in the three other methods, in VASP (190 atoms): 3,765 s on 16 vCPUs (AMD EPYC)."]}